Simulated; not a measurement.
{"formula": "BaB2O4", "space_group": "R-3c", "property": "Bader charges", "method": {"name": "r²SCAN, with Bader's analysis of the density", "program": "our DFT code", "known_error": "In our tests on over 100 crystals, our DFT code's and VASP's mean charges of an element differed by 0.01 e in the median, and by about 0.3 e at most, in perchlorates, where our DFT code's match a calculation with all the electrons."}, "notes": ["Sites are numbered by element in the order of the structure's list, and are given only where an element's atoms differ by 0.05 e or more.", "A Bader charge is not an oxidation state: in a salt it's usually smaller, and in an alloy it also counts how the atoms share the space.", "Our own script averages the atoms' charges, and gives any maximum of the density on a bond between two like atoms of a non-metal or metalloid to those atoms.", "The remaining notes are on the crystal's structure and ground state.", "A real form can lie above another if it is made at high pressure or temperature. DFT can also misrank two forms, as r²SCAN puts rutile above anatase, and hcp Co above bcc.", "The gap in r²SCAN is typically 20 to 30% too narrow, by our tests."], "values": {"mean_charges_e": {"Ba": 1.68, "B": 2.41, "O": -1.62}, "charges_of_unlike_sites_e": {"O1": -1.59, "O2": -1.65}, "mean_basin_volumes_Å3": {"Ba": 25.4, "B": 1.7, "O": 17.3}}, "structure": {"cell": {"a": 7.247, "c": 39.425}, "sites": [["Ba", "6a", 0, 0, 0.25], ["Ba", "12c", 0, 0, 0.1506], ["B", "36f", 0.0347, 0.2115, 0.4621], ["O", "36f", 0.0098, 0.2704, 0.7974], ["O", "36f", 0.0333, 0.2051, 0.5388]], "relaxed_in": "r²SCAN", "starting_structure": "a measured one from the Crystallography Open Database"}, "ground_state": {"method": "r²SCAN", "program": "our DFT code", "energy_above_hull_meV_per_atom": 8, "magnetic_order": "none"}, "notes_on_the_results": {"notes": ["The remaining notes are on the crystal's structure and ground state.", "The crystal lies 8 meV per atom above another structure of this formula, one from our own calculations in space group P2_1/c."]}, "run_times": {"this_property": ["Our DFT code, r²SCAN single point with Bader charges (42 atoms, 75 k-points): 15 s on 16 vCPUs (AMD EPYC)."]}}